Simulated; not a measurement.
{"material": "amorphous Co₇₀B₂₅W₅", "nominal_atomic_percent": {"B": 25.0, "Co": 70.0, "W": 5.0}, "how_its_cells_were_made": "The learned potential PET-OMat-S 1.0 cooled 4 melts of about 100 atoms (starting temperature 2500 to 2600 K) at 70 to 73 K/ps, with its pressure corrected to DFT's, to 45% of their starting temperature, and then to 300 K in a few ps. VASP, in r²SCAN at one k-point, with collinear spin from a ferromagnetic start, then relaxed each glass's atoms and volume at 0 K. So fast a quench leaves more disorder than a real glass has, and the composition may really crystallise or unmix.", "cell": "Number 4 of 4. One cell's values scatter about the glass's.", "atoms_in_the_cell": {"B": 25, "Co": 71, "W": 5}, "structure": {"method": "A learned potential's quench, relaxed in r²SCAN by VASP.", "cubic_cell_side_angstrom": 9.931, "positions_angstrom": {"B": [[0.29, 2.86, 9.73], [4.6, 5.21, 5.26], [5.73, 3.27, 2.61], [6.06, 0.49, 7.04], [1.33, 1.64, 3.69], [7.24, 2.94, 6.85], [9.59, 9.7, 5.68], [9.93, 8.71, 1.0], [7.55, 5.92, 6.86], [9.59, 4.17, 4.94], [4.84, 9.04, 3.54], [1.63, 5.83, 0.02], [7.37, 1.75, 9.82], [6.94, 1.18, 4.4], [8.01, 6.6, 0.08], [2.47, 8.08, 5.19], [3.39, 5.89, 0.34], [3.97, 6.96, 1.59], [2.63, 3.65, 8.16], [7.52, 6.46, 3.41], [7.92, 5.09, 4.61], [1.7, 6.7, 4.09], [0.97, 6.11, 7.25], [2.49, 2.4, 6.77], [3.57, 0.65, 0.64]], "Co": [[1.61, 4.62, 4.34], [1.88, 0.22, 6.6], [6.36, 3.35, 0.63], [2.08, 5.96, 1.98], [6.29, 9.39, 5.14], [3.73, 9.66, 5.07], [8.76, 8.14, 4.28], [4.3, 3.52, 4.08], [7.25, 1.92, 2.58], [8.1, 0.09, 1.09], [4.07, 3.72, 6.7], [5.08, 1.22, 3.46], [2.62, 6.19, 5.91], [2.28, 3.26, 2.67], [4.4, 4.74, 1.77], [1.81, 1.8, 0.82], [8.78, 0.58, 4.0], [4.34, 7.42, 9.39], [9.78, 2.9, 3.24], [4.59, 7.45, 5.1], [4.46, 9.0, 1.51], [9.92, 6.57, 0.69], [7.88, 1.04, 6.32], [8.68, 2.35, 8.42], [8.42, 4.58, 0.12], [4.7, 4.48, 9.2], [0.46, 4.22, 1.35], [6.85, 6.87, 5.24], [1.25, 9.63, 4.36], [0.34, 0.5, 2.24], [9.04, 6.29, 8.17], [6.4, 4.49, 5.91], [6.41, 8.36, 0.51], [5.63, 2.07, 5.68], [3.77, 2.21, 9.12], [6.03, 2.17, 8.29], [5.65, 7.28, 2.79], [4.77, 9.74, 8.99], [1.39, 4.19, 6.59], [7.89, 2.95, 4.77], [6.74, 9.44, 2.83], [6.27, 5.86, 0.78], [7.79, 4.23, 2.43], [4.08, 1.0, 7.06], [2.43, 0.11, 8.87], [3.21, 8.16, 7.24], [3.66, 5.85, 3.66], [7.25, 0.07, 8.65], [1.25, 2.13, 8.23], [9.42, 6.16, 5.69], [4.13, 2.43, 1.58], [6.02, 5.07, 3.61], [0.65, 7.97, 2.72], [3.03, 8.08, 3.19], [0.58, 4.55, 8.76], [2.73, 5.72, 8.28], [2.89, 0.64, 2.74], [2.08, 9.01, 1.06], [8.15, 7.62, 1.89], [6.75, 7.09, 8.53], [0.76, 8.01, 6.3], [5.52, 8.51, 7.15], [2.93, 1.94, 4.9], [2.55, 4.0, 0.27], [8.9, 2.35, 1.07], [6.91, 4.54, 8.33], [0.14, 0.54, 9.81], [9.74, 0.08, 7.67], [5.81, 0.94, 0.8], [8.74, 8.36, 9.38], [8.79, 4.16, 6.81]], "W": [[0.32, 2.06, 5.73], [1.15, 7.9, 8.79], [9.68, 5.76, 3.19], [4.97, 6.09, 7.25], [8.13, 8.31, 6.79]]}}, "density": {"method": "The volume that VASP's r²SCAN gave after the learned potential's quench.", "known_error": "Against 31 measured amorphous metals it was 3% high on average, and its root-mean-square error in a change was 9%.", "g_per_cm3": 9.11}}